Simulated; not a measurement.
{"formula": "Ag3PO4", "space_group": "P-43n", "property": "relaxed structure and ground state", "method": {"name": "r²SCAN+D4", "program": "dft", "in_general": "The crystal is relaxed with density functional theory in a plane-wave PAW code, using r²SCAN+D4, with spin. That is r²SCAN, a meta-GGA functional, with the D4 correction for dispersion forces. DFT starts from a learned potential's guess (PET-MAD or PET-OMat) where that lies near the starting structure, and from the starting structure too where the guess goes far. A few collinear magnetic orders are tried wherever a moment survives, and the relaxation keeps the starting symmetry unless such an order lowers it. All this is at 0 K, for perfectly ordered crystals, without zero-point energy, spin–orbit coupling or a Hubbard U. D4 adds an attraction between pairs of atoms, whose strength goes by their elements, their numbers of neighbours and their estimated charges, and a term for triples. For many elements the pairs' strength can change abruptly with the number of neighbours, which put steps of up to 40 meV per atom in the energies of their measured crystals as we scaled the cells. Such steps turned up with Be, Na, Mg, K, Ca, Cr, Mn, Fe, Co, Ni, Rb, Sr, Tc, Ru, Pd, In, Sn, Cs, Ba, Eu, Re, Os, Tl and Pb, though seldom with some of them. Smaller ones, of up to about 7 meV per atom, also turned up with some of the other elements, most often Mo and W."}, "structure": {"cell": {"a": 5.991}, "sites": [["Ag", "6c", 0.25, 0.5, 0], ["P", "2a", 0, 0, 0], ["O", "8e", 0.1493, 0.1493, 0.1493]], "relaxed_in": "r²SCAN+D4", "starting_structure": "a measured one from the Crystallography Open Database", "before_relaxation": {"space_group": "P-43n", "cell": {"a": 6.026}, "sites": [["Ag", "6c", 0.25, 0.5, 0], ["P", "2a", 0, 0, 0], ["O", "8e", 0.1486, 0.1486, 0.1486]]}}, "values": {"volume_Å3_per_atom": 13.44, "density_g_per_cm3": 6.47, "formation_energy_eV_per_atom": -1.247, "band_gap_eV": 0.6, "least_direct_gap_eV": 0.72, "magnetic_order": "none"}, "measured": ["Measured at an unlisted temperature: a = 6.026 Å (Masse et al., Zeitschrift für Kristallographie 144, 76, 1976; COD 1007043). The relaxed volume is 1.7% smaller. In the measured cell, the relaxed fractional coordinates put every atom within 0.01 Å of its measured place."], "notes_on_the_results": {"notes": ["Relaxed Ag₃PO₄: space group P-43n, 16 atoms in the primitive cell, 13.44 Å³ per atom, 6.47 g/cm³", "Neighbours: Ag has 4 O at 2.36 Å and 2 Ag at 3.00 Å [AgO₄, with angles of 94 and 150°]. P has 4 O at 1.55 Å. O has 1 P at 1.55 Å and 3 Ag at 2.36 Å.", "Formation energy: −1.247 eV per atom, from fcc Ag (space group Fm-3m), black P (space group Cmce; measured enthalpies usually start from red P or else from white P, which lies higher) and O₂ molecules.", "Magnetism: no moments. No lower state came from starting with parallel or opposed spins.", "Band gap (r²SCAN+D4): 0.60 eV, indirect, from M to Γ. The least direct gap is 0.72 eV, at Γ."]}, "run_times": {"this_calculation": ["r²SCAN+D4 single point, 4 runs (16 atoms): from 9 s (54 k-points, light settings) to 19 s (256 k-points) on 4 vCPUs (Intel Xeon), summing to 62 s.", "r²SCAN+D4 relaxation (16 atoms, 5×5×5 k-mesh, 6 steps): 24 s on 4 vCPUs (Intel Xeon).", "r²SCAN+D4 single point with band energies, 4 runs (16 atoms, 108 k-points): from 14 s (bands at 12 k-points) to 30 s (bands at 51 k-points) on 4 vCPUs (Intel Xeon), summing to 90 s.", "Together these used 12 vCPU-minutes."]}}